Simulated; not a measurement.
{"formula": "MgHg3Se4", "space_group": "P-43m", "property": "band gap under pressure", "method": {"name": "r²SCAN+rVV10, from cells of slightly less and more volume with the shape and atoms relaxed, at 0 K", "program": "dft", "known_error": "In our tests of r²SCAN on nine mostly stiff crystals without moments, the gap's dE/d ln V was on average 1.0 eV from the measured one and its dE/dP 7 meV per GPa, though a soft crystal's error per GPa can be many times that."}, "notes": ["The remaining notes are on the crystal's structure and ground state.", "The ground state's two gaps alone don't show whether spin–orbit coupling has inverted the bands."], "caution": "Some of these results are doubtful; see the notes after them.", "values": {"gap_slope_with_pressure_meV_per_GPa": 42.8, "gap_slope_with_log_volume_eV": -2.24, "least_direct_gap_slope_with_log_volume_eV": -2.24, "hydrostatic_bulk_modulus_GPa": 52.4}, "structure": {"cell": {"a": 6.089}, "sites": [["Mg", "1a", 0, 0, 0], ["Hg", "3c", 0, 0.5, 0.5], ["Se", "4e", 0.2437, 0.2437, 0.2437]], "relaxed_in": "r²SCAN+rVV10", "starting_structure": "a calculated one, made by putting other elements into a structure from the Materials Project or the Crystallography Open Database and relaxing it with the learned potential PET-OMat"}, "ground_state": {"method": "r²SCAN+rVV10", "program": "dft", "energy_above_hull_meV_per_atom": 37, "band_gap_eV": 0.29, "band_gap_with_spin_orbit_eV": 0.19, "magnetic_order": "none"}, "notes_on_the_results": {"notes": ["With 1% less and more volume (steps of 0.01 in ln V), and the shape and atoms relaxed, the pressure changes by +0.54 and −0.51 GPa, which is a bulk modulus of 52.4 GPa.", "The r²SCAN+rVV10 gap changes by +23 meV when squeezed and by −22 meV when stretched, so dE/d ln V is −2.24 eV and dE/dP is 42.8 meV per GPa.", "The gap stays direct, so the least direct gap has nearly the same slope.", "Spin–orbit coupling may invert the bands, and these values, which leave it out, could then be far off.", "The remaining notes are on the crystal's structure and ground state.", "In r²SCAN+rVV10, a gap as narrow as this crystal's is often half the real one, or less."]}, "run_times": {"this_property": ["r²SCAN+rVV10 relaxation in a fixed cell, 3 runs (8 atoms, 256 k-points): from 6 s (1 step) to 7 s (2 steps) on 16 vCPUs (AMD EPYC), summing to 19 s.", "r²SCAN+rVV10 single point with band energies, 2 runs (8 atoms, 5×5×5 k-mesh, bands at 36 k-points): 13 to 14 s each on 4 vCPUs (AMD EPYC).", "Together these used 6.9 vCPU-minutes."]}}